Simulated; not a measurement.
{"step": "CH3NH2* → CH3NH* + H*", "face": "Mo₃Si(110)", "about": "Part of a network of reactions for the thermal atomic layer deposition of Mo3Si on itself. The slab was cut from the crystal at rev-vdW-DF2's lattice (a = 4.891 Å), and is 6.7 Å thick, with its lowest 44% of atoms held and Si outermost. In rev-vdW-DF2 it had the lowest surface energy of 15 endings of 5 low-index faces that aren't polar, each in its smallest cell, at chemical potentials midway between those of the film's equilibria with its two neighbouring solids. In rev-vdW-DF2's tests of this slab with Cl, CO and an adatom, a finer k-mesh than the energies' moved an energy of adsorption by up to 0.008 eV (0.5%), a wider cell (where the site was the same) by 0.005 eV (0.3%), and more held layers by 0.05 eV (3.1%), where the percentages are of those energies' mean size.", "method": "Plane-wave PAW DFT in our DFT code. rev-vdW-DF2 made the structures and vibrations, from starts that learned potentials proposed, and r²SCAN+rVV10, optB88-vdW and RPBE are single points on those structures. optB88-vdW is close kin to rev-vdW-DF2, so their agreement shows little, and RPBE has no dispersion, so it binds large fragments too weakly. A star marks what is adsorbed. Each fragment is alone in its cell on a clean face, where a film that grows is crowded and rough. Energies are electronic, with no zero-point energy unless they say so. The slab is Mo48Si24, with its lowest 32 atoms held, in a cell of 1.35 nm² by 25 Å, with a dipole correction. Its k-mesh is 2×2 shifted for structures and 3×3 shifted for energies, which are extrapolated from a Gaussian smearing of 0.2 eV. Each energy had a search for lower electronic states. rev-vdW-DF2's also tested for a magnet, and the other methods have spin only where it found one. Wavenumbers are with the slab held still, so by the reduced mass the stretch of a bond to one of its atoms is too low, by up to about half where that atom is much the lighter. Reactants and products are each at their lowest found, and apart, from runs that aren't among those timed here. Free molecules and solids were relaxed in rev-vdW-DF2 too, in cells and meshes of their own, and each method has one cutoff for them and the slab. Atoms count as bonded within 1.22 times the sum of their covalent radii plus 0.1 Å, and hollows of different stacking aren't told apart.", "search": "The learned potential PET-MAD began 18 scans and 40 guesses with the bonds half made, and refined the lowest, which it also tried at 24 other places. Another learned potential climbed from 32 copies of the lowest tops. DFT tried 3 of the lowest paths, and a lower one may exist. Moves between sites and conformers are taken to be faster than the step. One calculator jumped between all these structures, which is the likely cause of any warning on its trajectory's energy.", "known_errors": ["Against 15 barriers of small molecules on Ru, Rh, Ir and NiAl, derived from measurements (three are those of functionals that match molecular beams, one of them RPBE), the mean absolute error was 0.41 eV (46% of the mean size) in rev-vdW-DF2, 0.50 (55%) in r²SCAN+rVV10, 0.35 (39%) in optB88-vdW and 0.16 (18%) in RPBE. On average rev-vdW-DF2 put the 7 from the gas 0.56 eV (77%) too low, the 5 splittings on the surface 0.29 eV (31%) too low and the 3 recombinations 0.28 eV (22%) too high. In rev-vdW-DF2, 29 differences between them of over 0.2 eV (0.87 on average) were 58% off, and 86% had the right sign. So rev-vdW-DF2 missed our pass mark (0.2 eV and 25%, with differences under 50% off and 85% right in sign). RPBE met it. Trends between faces are barely tested. No measured case had a halogen, a precursor or a large ligand, or was on Mo or a silicide.", "A random 162 steps were searched again on PET-MAD alone, about three times as hard and from another seed. In rev-vdW-DF2 its top was over 0.1 eV lower (about 14% of a typical barrier) in 24, and that much higher in 11. Only 10 of the lower ones were converged saddles that lead to the products, and those were at most 0.5 eV lower.", "As a test of the program alone, VASP made r²SCAN+rVV10 single points on the same structures for 1099 steps of smaller fragments without spin. Its barriers differed from our DFT code's by a mean 0.004 eV (0.6% of their mean size), and by at most 0.03."], "outcome": "The top is a saddle that was converged on DFT's forces, with a negative curvature along its mode. DFT relaxations from its two sides gave the structures before and after it. Those could stop at 0.05 eV/Å, so either may be a shelf and no true minimum.", "top_above_the_reactants_eV": {"rev-vdW-DF2": 1.36, "r²SCAN+rVV10": 1.46, "optB88-vdW": 1.43, "RPBE": 1.41, "range": "0.10 eV, 7% of their mean size (0.10 eV without RPBE)"}, "top_above_the_free_molecule_eV": {"rev-vdW-DF2": 0.07, "r²SCAN+rVV10": 0.09, "optB88-vdW": 0.13, "RPBE": 0.79, "range": "0.72 eV, 267% of their mean size (0.06 eV without RPBE)", "signs": "agree"}, "reaction_energy_eV": {"rev-vdW-DF2": 0.13, "r²SCAN+rVV10": 0.14, "optB88-vdW": 0.19, "RPBE": 0.28, "range": "0.15 eV, 81% of their mean size (0.06 eV without RPBE)", "signs": "agree"}, "rates": {"about": "By transition-state theory, at kT/h over the highest in free energy of the top and the two sides, with no tunnelling, diffusion or count of equivalent paths. Where two fragments meet, a constant is per site, and is to be multiplied by both coverages. The adsorbate's atoms vibrate harmonically on a rigid slab, with imaginary modes and those under 50 cm⁻¹ raised to that, which understates the entropy of what is loosely bound.", "°C": [200, 300, 400], "forward": {"rev-vdW-DF2_zero_point_change_to_the_top_eV": -0.27, "rev-vdW-DF2_prefactor_over_the_top_at_300_°C_per_s": "1.1e+13", "log10_rate_constant_per_s": {"rev-vdW-DF2": [1.3, 3.4, 4.9], "r²SCAN+rVV10": [0.3, 2.6, 4.2], "optB88-vdW": [0.5, 2.8, 4.4], "RPBE": [0.7, 2.9, 4.5], "range": [1.0, 0.8, 0.7], "range_without_RPBE": [1.0, 0.8, 0.7]}}, "backward": {"rev-vdW-DF2_zero_point_change_to_the_top_eV": -0.12, "rev-vdW-DF2_prefactor_over_the_top_at_300_°C_per_s": "3.4e+13", "log10_rate_constant_per_s": {"rev-vdW-DF2": [1.6, 3.8, 5.3], "r²SCAN+rVV10": [0.7, 3.0, 4.7], "optB88-vdW": [1.5, 3.7, 5.3], "RPBE": [2.6, 4.6, 6.0], "range": [1.9, 1.6, 1.3], "range_without_RPBE": [0.9, 0.8, 0.6]}}, "from_the_gas": {"about": "Of an ideal gas that is trapped at every collision, and then either leaves or takes this step, on 15 sites a nm².", "collisions_per_site_and_s_at_10_Pa": [14000.0, 13000.0, 12000.0], "log10_chance_per_collision": {"rev-vdW-DF2": [-3.1, -3.1, -3.1], "r²SCAN+rVV10": [-3.3, -3.2, -3.2], "optB88-vdW": [-3.7, -3.6, -3.5], "RPBE": [-10.7, -9.4, -8.5], "range": [7.6, 6.3, 5.4], "range_without_RPBE": [0.6, 0.5, 0.4]}}}, "in_rev-vdW-DF2": {"apart": {"CH3NH2*": "N to 1 Mo", "CH3NH*": "N to 1 Mo and 1 Si", "H*": "H to 3 Mo"}, "along_the_path": {"before": {"eV_against_the_top_on_the_structures_mesh": -1.11, "parting_N5–H7_Å": 1.03, "bonded": "N to 1 Si"}, "top": {"eV_against_the_top_on_the_structures_mesh": 0.0, "parting_N5–H7_Å": 1.55, "bonded": "N to 1 Si"}, "after": {"eV_against_the_top_on_the_structures_mesh": -1.25, "parting_N5–H7_Å": 3.03, "bonded": "N to 1 Mo and 1 Si; H to 3 Mo"}}, "at_the_top": {"bonds_to_the_slab_Å": {"N5–Si(s)": [1.85]}, "own_bonds_Å": {"C1–H2": 1.1, "C1–H3": 1.1, "C1–H4": 1.1, "C1–N5": 1.46, "N5–H6": 1.03}, "bader_charge_e": -0.58, "bader_charges_e": {"C1": 0.32, "H2": 0.02, "H3": 0.02, "H4": 0.02, "N5": -1.31, "H6": 0.36, "H7": -0.01}, "work_function_eV": {"clean": 4.7, "with_it": 4.26}, "largest_move_of_a_slab_atom_Å": 0.12, "wavenumbers_cm-1": "1279i 83 108 143 223 251 466 572 764 843 1018 1037 1091 1299 1391 1425 1445 2907 2959 3000 3366", "structure_Å": "C1 0.00 0.00 2.50; H2 -0.74 0.61 1.96; H3 0.60 0.67 3.14; H4 -0.55 -0.71 3.14; N5 0.85 -0.68 1.53; H6 1.70 -1.09 1.95; H7 1.35 0.12 0.31; Si(s) 0.16 -1.64 0.12"}}, "notes": ["No barrier was sought between the gas and its adsorbed state."], "run_times": ["a search for a fragment's poses with the learned potential PET-MAD (79 atoms): 230 s on 16 vCPUs (Intel Xeon).", "a search for a step's saddles with the learned potential PET-MAD (79 atoms): 1,435 s on 16 vCPUs (Intel Xeon).", "rev-vdW-DF2 search for a saddle and its ends in our DFT code, with the learned potential PET-MAD choosing the steps (79 atoms): 987 s on 16 vCPUs (AMD EPYC).", "rev-vdW-DF2 relaxation of a slab in our DFT code (72 atoms): 31 s on 16 vCPUs (AMD EPYC).", "rev-vdW-DF2 single point on a slab in our DFT code, with a search for lower electronic states, 3 runs (72 to 79 atoms): 15 to 278 s each on 16 vCPUs (AMD EPYC).", "r²SCAN+rVV10 single point on a slab in our DFT code, with a search for lower electronic states, 2 runs (72 to 79 atoms): 108 to 1,495 s each on 16 vCPUs (AMD EPYC, Intel Xeon).", "optB88-vdW single point on a slab in our DFT code, with a search for lower electronic states, 2 runs (72 to 79 atoms): 43 to 69 s each on 16 vCPUs (AMD EPYC).", "RPBE single point on a slab in our DFT code, with a search for lower electronic states, 2 runs (72 to 79 atoms): 35 to 51 s each on 16 vCPUs (AMD EPYC).", "searches for saddles and their ends with a learned potential, and not DFT (79 atoms): 21 s on one shared H100.", "rev-vdW-DF2 force constants of an adsorbate by finite differences in our DFT code, 2 runs (79 atoms): 405 to 898 s each on 16 vCPUs (AMD EPYC, Intel Xeon)."]}